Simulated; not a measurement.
{"formula": "La3Ru2Ga3", "space_group": "C2/m", "property": "optical response and colour of a metal", "method": {"name": "r²SCAN", "program": "dft", "known_error": "In our tests on 21 metals, its reflectance near 633 nm missed the measured one by 4 percentage points in the median, but by 19 to 28 in copper, TiN and AuAl₂, and in an earlier test by 38 in VN."}, "notes": ["The spectrum is that of independent particles, without local fields or spin–orbit coupling. The free electrons' damping isn't calculated, but taken as 0.1 eV. The transitions between bands are smeared by 0.1 eV, and their lifetimes, which would smooth peaks and dips, are left out.", "A reflectance is a flat surface's at normal incidence, and the colour is that of its mirror reflection in daylight. They and ε are means over polarisations. The film is free-standing and has that mean ε, and the sunlight is AM1.5G. The sphere is far smaller than the wavelength, and a value for a range is a mean over photon energy.", "r²SCAN misplaces the f levels of La, so the transitions from or to them are unreliable.", "The lowest plasmon is taken as the first energy at which ε₁ rises through zero with an ε₂ under 2, or under 5 if that zero is sharp. The strongest peak of energy loss can lie far higher. Over 8 eV ε₁ often grazes zero, so the plasmon can be many eV wide, and another zero could have counted. Its energy hasn't been tested against measurement."], "values": {"unscreened_plasma_energy_of_free_electrons_eV": 2.93, "least_unscreened_plasma_energy_over_polarisations_eV": 2.3, "polarisation_of_plasmon_and_onset": "in the direction in which the crystal conducts best", "lowest_plasmon_eV": 11.97, "interband_onset_eV": null, "reflectance_percent": {"450 nm": 51, "550 nm": 54, "633 nm": 55, "650 nm": 55}, "permittivity_at_633_nm": {"ε1": -0.47, "ε2": 23}, "interband_ε2": {"0.5 eV": 65, "0.75 eV": 49, "1 eV": 39, "1.25 eV": 30, "1.5 eV": 24, "2 eV": 22, "3 eV": 15, "5 eV": 7.4}, "plasmonic_quality_−ε1/ε2_at_633_nm": 0.02, "colour_CIELAB": {"L*": 79, "a*": 0, "b*": 3, "C*": 3}, "sunlight_absorbed_by_an_opaque_piece_percent": 42, "daylight_through_a_10_nm_film_percent": 22, "width_of_hyperbolic_range_eV": 0.0, "absorption_of_a_small_sphere_in_water_um2_per_um3": {"400 to 700 nm": 15, "700 to 1350 nm": 5.5}, "mean_interband_ε2_from_800_to_2500_nm": 39}, "structure": {"cell": {"a": 16.152, "b": 4.598, "c": 5.099, "beta": 97.88}, "sites": [["La", "2a", 0, 0, 0], ["La", "4i", 0.1622, 0, 0.5634], ["Ru", "4i", 0.2071, 0, 0.0851], ["Ga", "2d", 0, 0.5, 0.5], ["Ga", "4i", 0.3578, 0, 0.949]], "relaxed_in": "r²SCAN", "starting_structure": "a calculated one from the Open Quantum Materials Database"}, "ground_state": {"method": "r²SCAN", "program": "dft", "energy_above_hull_meV_per_atom": 67, "magnetic_order": "none"}, "notes_on_the_results": {"notes": ["The free electrons' plasma energy is 2.93 eV (3.5 along b, 2.9 at 14° from c and 2.3 at 21° from a). The plasmon is given for light polarised in the direction in which the crystal conducts best. That polarisation's ε₁ first rises through zero at 1.55 eV, but with an ε₂ of 18 that is too damped to count as a plasmon. The lowest zero that is sharp, or has little loss, is the plasmon at 11.97 eV.", "For light polarised in the direction in which the crystal conducts best, the ε₂ of the transitions between bands is already over 1 at 0.3 eV, the lowest energy that is looked at, so no onset is given. A clear window, in which it stays under 1 just above the plasmon, is looked for only where the plasmon lies under 5 eV.", "At 633 nm, by axis, ε is −3.0 + 31i along c, 0.21 + 19i perpendicular to the bc plane and 1.3 + 17i along b. Depending on the polarisation, the reflectance runs from 50 to 62%, a contrast of 12 points.", "The absorption of a small sphere of it in water has no strong, clear peak between 0.5 and 5 eV, but rises to 71 μm² per μm³ by 5 eV. The sphere's plasmon needs ε₁ near −3.5 and a small ε₂.", "From 0.3 eV, the lowest energy that is looked at, to 1.23 eV, ε₁ is negative for one polarisation and positive for another, and that is the widest of several such stretches. But to count as hyperbolic it has to be larger in size than ε₂ in both, and no such range is 0.05 eV wide. Within that stretch it comes nearest at 0.60 eV, where ε is −23 + 46i along b and 24 + 59i at 34° from c."]}, "run_times": {"this_property": ["r²SCAN single point with independent-particle optics (8 atoms, 336 k-points, 168-point k-mesh for the optics, 152 bands, k·p interpolation between the k-points): 2.1 min on 4 vCPUs (AMD EPYC)."]}}